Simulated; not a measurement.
{"formula": "LiTlPb2Cl6", "space_group": "R3", "property": "electric field gradients and quadrupole couplings", "method": {"name": "r²SCAN+rVV10", "program": "dft", "known_error": "In our tests on 74 crystals, 83 quadrupole couplings of various elements lay typically 10% from the measured ones, and within 25% four times in five, though small ones can be far off."}, "notes": ["The gradients are for atoms at rest. Vzz is the tensor's principal value of largest size. A coupling is the size of eQVzz/h, for the isotope's tabulated quadrupole moment Q (Stone, IAEA, INDC(NDS)-0833, 2021). A site's number counts its element's sites in the structure's order.", "Spin–orbit coupling is left out, which can move the gradients at and beside Tl and Pb. In our tests it moved some heavy elements' by next to nothing, and Bi's in Bi₂Se₃ by over half.", "We haven't compared a gradient at Tl, Pb1 and Pb2 with measurement, so the known error doesn't cover it.", "The remaining notes are on the crystal's structure and ground state.", "Without spin–orbit coupling, the gap in r²SCAN+rVV10 of a halide of Tl or Pb is typically about 10% too narrow.", "With spin–orbit coupling a gap in r²SCAN+rVV10 is usually too narrow, so it needn't be nearer the real one than the gap without."], "caution": "Some of these results are doubtful; see the notes after them.", "values": {"sites": {"Li": {"Vzz_1e21_V_per_m2": 0.0}, "Tl": {"Vzz_1e21_V_per_m2": 6.81, "asymmetry": 0.0}, "Pb1": {"Vzz_1e21_V_per_m2": -0.018, "asymmetry": 0.0}, "Pb2": {"Vzz_1e21_V_per_m2": 3.69, "asymmetry": 0.0}, "Cl1": {"Vzz_1e21_V_per_m2": -4.6, "asymmetry": 0.85, "Vzz_axis": "at 80° to its shortest bond (to Li)", "isotope": "35Cl", "quadrupole_coupling_size_MHz": 9.09, "highest_NQR_line_MHz": 5.06}, "Cl2": {"Vzz_1e21_V_per_m2": 7.01, "asymmetry": 0.22, "Vzz_axis": "at 86° to its shortest bond (to Li)", "isotope": "35Cl", "quadrupole_coupling_size_MHz": 13.8, "highest_NQR_line_MHz": 6.98}}}, "structure": {"cell": {"a": 7.248, "c": 19.211}, "sites": [["Li", "3a", 0, 0, 0], ["Tl", "3a", 0, 0, 0.4809], ["Pb", "3a", 0, 0, 0.1998], ["Pb", "3a", 0, 0, 0.6842], ["Cl", "9b", 0.0342, 0.3479, 0.5983], ["Cl", "9b", 0.0779, 0.7072, 0.7586]], "relaxed_in": "r²SCAN+rVV10", "starting_structure": "a calculated one from the Alexandria database"}, "ground_state": {"method": "r²SCAN+rVV10", "program": "dft", "energy_above_hull_meV_per_atom": 90, "magnetic_order": "none"}, "notes_on_the_results": {"notes": ["By Löwdin's projections, Cl1's p orbital along the axis of Vzz holds 1.90 electrons, and the two across it 1.81 each on average; Cl2's p orbital along the axis of Vzz holds 1.73 electrons, and the two across it 1.89 each on average. These counts move charge from anions to cations, so they compare only between sites with like neighbours, and to about 0.03 electron. In our tests an imbalance of under 0.2 electron followed the gradient poorly.", "At Li, Vzz is under 0.005 in size, and is counted as zero.", "Where the asymmetry is near 1, Vzz's sign and axis say little."]}, "run_times": {"this_property": ["r²SCAN+rVV10 single point with electric field gradients (10 atoms, 5×5×5 k-mesh): 34 s on 4 vCPUs (Intel Xeon).", "r²SCAN+rVV10 single point (10 atoms, 5×5×5 k-mesh): 43 s on 4 vCPUs (Intel Xeon).", "Together these used 5.1 vCPU-minutes."]}}